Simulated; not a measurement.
{"formula": "C10H10N12NiO2", "space_group": "P2_1/c", "property": "effective masses", "method": {"name": "r²SCAN+rVV10 without spin–orbit coupling or phonons, as the bare bands' conductivity masses, averaged over each edge's carriers at 300 K", "program": "The DFT code and BoltzTraP2 26.3.1"}, "notes": ["A carrier's mass is the harmonic mean over directions.", "The distance to the next band is the least at one k-point, among the states within 0.1 eV of the edge.", "A density-of-states mass is that of one band with both spins which would hold as many carriers.", "The moments are held in their order, which a real crystal may have lost at 300 K. Another order, even of nearly the same energy, can halve or double a heavy mass.", "Values are capped at 50 mₑ. A heavier mass is only rough, and the interpolation's noise can make it far too light.", "Coordinates of k are in the reciprocal axes of the conventional cell.", "The remaining notes are on the crystal's structure and ground state.", "Without a U, the gap in r²SCAN+rVV10 of a compound with moments on an open d shell can be several times too narrow.", "r²SCAN+rVV10 can choose the wrong magnetic order, or give one to a crystal that really has none."], "caution": "Some of these results are doubtful; see the notes after them.", "values": {"electron_mass_mₑ": 3.4, "electron_masses_by_direction_mₑ": {"at 9° from the normal to the ab plane": 2.0, "along b": 4.5, "at 9° from a": 6.2}, "electron_density_of_states_mass_mₑ": 2.6, "effective_density_of_conduction_states_at_300_K_per_cm3": 1.1e+20, "conduction_bottom_at": "Γ", "distance_to_the_next_conduction_band_of_its_spin_eV": 0.0, "distance_to_the_conduction_bottom_of_the_other_spin_eV": 0.03, "hole_mass_mₑ": 10, "hole_masses_by_direction_mₑ": {"along b": 5.6, "at 20° from a": 10, "at 5° from [101]": "over 50"}, "hole_density_of_states_mass_mₑ": 7.7, "effective_density_of_valence_states_at_300_K_per_cm3": 5.4e+20, "valence_top_at": "near k = (0.25, 0.01, −0.42)", "distance_to_the_next_valence_band_of_its_spin_eV": 0.0, "distance_to_the_valence_top_of_the_other_spin_eV": 0.41}, "structure": {"cell": {"a": 6.112, "b": 11.122, "c": 10.392, "beta": 108.89}, "sites": [["Ni", "2a", 0, 0, 0], ["C", "4e", 0.0423, 0.2475, 0.5691], ["C", "4e", 0.1122, 0.1277, 0.5833], ["C", "4e", 0.1233, 0.7023, 0.3733], ["C", "4e", 0.2783, 0.2168, 0.9421], ["C", "4e", 0.3464, 0.1629, 0.4566], ["O", "4e", 0.2469, 0.5248, 0.6869], ["N", "4e", 0.1272, 0.1744, -0.0013], ["N", "4e", 0.1913, 0.5881, 0.3971], ["N", "4e", 0.2237, 0.7453, 0.7916], ["N", "4e", 0.2642, 0.0854, 0.5278], ["N", "4e", 0.337, 0.5701, 0.3272], ["N", "4e", 0.356, 0.6699, 0.2641], ["H", "4e", 0.0413, 0.0657, 0.6401], ["H", "4e", 0.2447, 0.6054, 0.7279], ["H", "4e", 0.3467, 0.1537, 0.8852], ["H", "4e", 0.4038, 0.5093, 0.6856], ["H", "4e", 0.4689, 0.1293, 0.4098]], "relaxed_in": "r²SCAN+rVV10", "starting_structure": "a measured one from the Crystallography Open Database"}, "ground_state": {"method": "r²SCAN+rVV10", "program": "dft", "energy_above_hull_meV_per_atom": 238, "magnetic_order": "ferromagnetic", "kind_of_order_is_decided_in_this_method": false}, "notes_on_the_results": {"notes": ["Holes, whose edge lies at a point near k = (0.25, 0.01, −0.42): 5.59 mₑ along b, 10.0 at 20° from a and 70 at 5° from [101], with a harmonic mean of 10.2. Their density-of-states mass, that of one band with both spins which would hold as many carriers as all their valleys do, is 7.73 mₑ. At the edge's own wavevector, the next band of its spin lies 0.08 eV lower. Among the states within 0.1 eV of the edge, that vertical distance falls to zero. The other spin's edge lies about 0.41 eV lower.", "HSE06 puts the valence top near k = (0.17, 0, −0.5), so the holes' masses may differ from these.", "The gap of these bands, 2.23 eV, is well under HSE06's, 3.75, but HSE06 can overstate the gaps of such compounds, so either may be the nearer.", "The remaining notes are on the crystal's structure and ground state.", "Its volume ends 6% smaller than in the measured structure from which it began. The calculation leaves out thermal and zero-point expansion.", "The magnetic order is undecided, since the lowest states are too close to rank with confidence."], "on_the_method": {"known_error": "We have no test on magnets or on crystals of molecules or on bands as narrow as its electrons' and holes', whose masses depend strongly on the functional, and whose real carriers often hop as small polarons."}}, "run_times": {"this_property": ["r²SCAN+rVV10 single point with band energies, 6 runs (70 atoms, 60 k-points, spin-polarised): from 32 s (bands at 30 k-points) to 9.8 min (bands at 320 k-points) on 16 vCPUs, summing to 25 min.", "BoltzTraP2, band interpolation and Boltzmann transport (70 atoms, 14 bands, 461 irreducible k-points): 4 s on 4 vCPUs (Intel Xeon).", "Together these used 6.7 vCPU-hours."]}}